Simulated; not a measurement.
{"subject": "Segregation of H to the coincidence interface of Cu(111) with C-terminated 3C-SiC(-1-1-1)", "series": ["Guests at the coincidence interface of Cu(111) with C-terminated 3C-SiC(-1-1-1), in which the guest changes", "H at the interfaces of Cu (fcc), in which the other material or the faces that meet changes"], "method": "Plane-wave PAW r²SCAN, at a cutoff of 510 eV, with no spin–orbit coupling, zero-point energy or entropy. The periodic cell has 163 sites and one guest for every 0.72 nm² of the interface, 9.1 Å from its images. Its size is fixed, and its second interface, whose atoms are held, is 14.4 Å away across the Cu. The learned potential PET-MAD proposed forms at the interface from 68 starts. r²SCAN relaxed 7 of those forms, mostly the likeliest to be lowest. The perfect crystal, in a cell of 108 sites, was searched likewise. The starts had the guest both on sites and in holes, and an atom that it replaces goes to the perfect crystal. A guest beside a vacancy wasn't tried, and a large one may lie lower there. Nor was it tried on the sites of the SiC or inside that, where it may lie lower. Relaxations ran to 0.015 eV/Å, looser than the program's default, on 6 k-points with a Gaussian smearing of 0.25 eV. Each energy is a single point on 34 k-points, at a smearing of 0.15 eV, with a search for lower electronic states, extrapolated to no smearing. In those the program solves a few k-points and interpolates to the rest, which isn't its default, and the search's trials take a coarser mesh. The other cells' meshes are about as dense. The other methods are such single points on r²SCAN's lowest structures, scaled to their own volume of Cu: PBEsol (480 eV, lengths × 0.9964) and RPBE (480 eV, lengths × 1.0269). Neighbours are an element's atoms up to 1.25 times as far as its nearest. A segregation energy is a form's energy less that of the guest's lowest form in the perfect crystal, so a negative one means that the interface binds it. Whether the guest would dissolve or precipitate isn't tested.", "known_errors": "In our tests on 6 cases at interfaces, twice the area moved the lowest segregation energy by 0.04 eV on average (8% of the mean size, and at most 0.11 eV), and the change in the work of separation by 0.07 eV on average (8% of the mean size, and at most 0.18 eV). Harder searches on other potentials found a form over 0.05 eV lower, in the bulk or at the interface, in none of 20 random cases, and on the faces in 4 of 20. None of those tests had a compound wire or SiO2. ", "lab_check": "Too few measurements could be compared to pass or fail our segregation energies at interfaces. Against the only one, a loosely measured enthalpy at Al's interface with Al₂O₃, r²SCAN bound the guest too weakly, by 57% of the measured size.", "clean_interface": {"method": "r²SCAN", "surface_cells_of_wire_and_partner": [13, 9], "angle_between_their_shortest_lattice_vectors_deg": 13.9, "wire_strain_percent": 0, "partner_principal_strains_percent": [-1.4, -1.4], "wire_thickness_A": 14.4, "partner_thickness_A": 10.3, "wire_atoms_in_a_full_layer": 13, "wire_atoms_added_at_the_interface": 0, "wires_outer_layers": [{"atoms": 13, "spacing_from_the_partners_first_layer_A": 1.86}], "pairs_across_the_interface": {"Cu-C": {"shortest_A": 1.98, "within_2.5_A": {"pairs_per_nm2": 26.4, "mean_A": 2.25}}, "Cu-Si": {"shortest_A": 2.51, "within_2.92_A": {"pairs_per_nm2": 16.7, "mean_A": 2.69}}}, "work_of_separation_J_m2": 3.07, "work_of_parting_one_layer_within_the_wire_J_m2": 3.39, "found_by": "learned potentials' searches over translations and the number of the wire's atoms, with the lowest forms relaxed in r²SCAN. The orientation and termination were chosen, and the interface was kept sharp."}, "in_the_perfect_crystal": [{"form": "interstitial", "r²SCAN": {"nearest_site_of_the_clean_cell_A": 1.79, "guest_to_neighbours_A": {"Cu": [1.83, 1.83, 1.83, 1.83, 1.83, 1.83]}, "guest_Voronoi_volume_A3": 6.1, "largest_move_of_the_host_A": 0.04, "guest_Bader_charge_e": -0.28}}, {"form": "interstitial", "r²SCAN": {"nearest_site_of_the_clean_cell_A": 1.55, "guest_to_neighbours_A": {"Cu": [1.64, 1.64, 1.64, 1.64]}, "guest_Voronoi_volume_A3": 7.0, "largest_move_of_the_host_A": 0.09, "guest_Bader_charge_e": -0.3, "above_the_lowest_eV": 0.21}}], "at_the_interface": [{"form": "in place of Cu, on the plane (the tightest site)", "such_places_per_nm2": 1.39, "r²SCAN": {"site_without_the_guest": {"neighbours": "1 C at a mean 1.98 Å and 9 Cu at a mean 2.53 Å", "Voronoi_volume_A3": 11.2}, "guest_off_that_site_A": 0.92, "guest_to_neighbours_A": {"C": [1.1]}, "guest_Voronoi_volume_A3": 11.3, "largest_move_of_the_host_A": 0.05, "guest_Bader_charge_e": 0.0, "segregation_energy_eV": -0.48}}, {"form": "in place of Cu, on the plane", "such_places_per_nm2": 4.17, "r²SCAN": {"site_without_the_guest": {"neighbours": "1 C at a mean 2.04 Å, 9 Cu at a mean 2.53 Å and 2 Si at a mean 2.98 Å", "Voronoi_volume_A3": 11.3}, "guest_off_that_site_A": 1.06, "guest_to_neighbours_A": {"C": [1.11]}, "guest_Voronoi_volume_A3": 10.8, "largest_move_of_the_host_A": 0.18, "guest_Bader_charge_e": -0.01, "segregation_energy_eV": -0.46}}, {"form": "in place of Cu, on the plane", "such_places_per_nm2": 4.17, "r²SCAN": {"site_without_the_guest": {"neighbours": "1 C at a mean 2.04 Å and 9 Cu at a mean 2.53 Å", "Voronoi_volume_A3": 11.3}, "guest_off_that_site_A": 1.06, "guest_to_neighbours_A": {"C": [1.11]}, "guest_Voronoi_volume_A3": 10.8, "largest_move_of_the_host_A": 0.14, "guest_Bader_charge_e": -0.02, "segregation_energy_eV": -0.45}}, {"form": "interstitial, on the plane", "such_places_per_nm2": 4.17, "r²SCAN": {"nearest_site_of_the_clean_cell_A": 0.95, "guest_to_neighbours_A": {"C": [1.13]}, "guest_Voronoi_volume_A3": 7.2, "largest_move_of_the_host_A": 0.3, "guest_Bader_charge_e": -0.08, "segregation_energy_eV": -0.19}}, {"form": "interstitial, on the plane", "such_places_per_nm2": 4.17, "r²SCAN": {"nearest_site_of_the_clean_cell_A": 0.94, "guest_to_neighbours_A": {"C": [1.13]}, "guest_Voronoi_volume_A3": 7.2, "largest_move_of_the_host_A": 0.24, "guest_Bader_charge_e": -0.09, "segregation_energy_eV": -0.18}}, {"form": "interstitial, on the plane", "such_places_per_nm2": 1.39, "r²SCAN": {"nearest_site_of_the_clean_cell_A": 0.89, "guest_to_neighbours_A": {"C": [1.14]}, "guest_Voronoi_volume_A3": 7.4, "largest_move_of_the_host_A": 0.24, "guest_Bader_charge_e": -0.1, "segregation_energy_eV": -0.13}}, {"form": "off its site, 4.0 Å from the plane, with one Cu site (the roomiest) left empty 1.7 Å away", "such_places_per_nm2": 4.17, "r²SCAN": {"site_without_the_guest": {"neighbours": "12 Cu at a mean 2.53 Å", "Voronoi_volume_A3": 11.5}, "guest_off_that_site_A": 1.69, "guest_to_neighbours_A": {"Cu": [1.79, 1.79, 1.8, 1.8, 1.94]}, "guest_Voronoi_volume_A3": 8.7, "largest_move_of_the_host_A": 0.09, "guest_Bader_charge_e": -0.25, "segregation_energy_eV": 0.95}}], "lowest_form": {"segregation_energy_eV": {"r²SCAN": -0.48, "PBEsol": -0.2, "RPBE": -0.6}, "agreement": "The methods agree on the sign. In r²SCAN, PBEsol and RPBE the interface binds the guest. They span 0.40 eV, or 67% of the largest."}, "cohesion": {"method": "The cell is parted between its two materials by 13 Å of vacuum, with a dipole correction, and relaxed. The change in the work of separation is the guest's energy on the faces less that in its lowest form at the interface (Rice and Wang's measure), so a positive one strengthens it and a negative one embrittles it. This is ideal brittle parting, with no plasticity, and it matters only as far as the guest gathers there. r²SCAN relaxed 5 of the potential's forms on the faces. The two materials stay joined at the cell's second interface.", "lab_check": "This sort missed its lab check, of the sign of a guest's effect on adhesion. With the guest in the lowest form that counted on either face, r²SCAN (in some cases r²SCAN+rVV10) had the right sign in 12 of 13 cases where it lowers a measured adhesion, and in 6 of 11 where it raises one (3 of 11 before we found values on oxides' faces unsound, and stopped counting them). With the guest kept on the wire's face those were 9 of 13 and 9 of 11. Most of the measurements are loose, and a bare face can be far more reactive than a real one.", "doubts": ["Some of these results are doubtful; see the notes after them."], "with_the_guest_on_the_face_of_the_wire": {"form": "added, 1.0 Å beyond the outermost plane of the face of Cu", "r²SCAN": {"guest_to_neighbours_A": {"Cu": [1.73, 1.73, 1.73]}, "largest_move_of_the_host_A": 0.07, "guest_Bader_charge_e": -0.3, "change_in_work_function_eV": -0.02, "segregation_energy_eV": -0.76}, "change_in_work_of_separation_eV_per_guest": {"r²SCAN": -0.27, "PBEsol": -0.47, "RPBE": -0.05}, "at_this_coverage": {"r²SCAN": {"J_m2": -0.06, "percent_of_the_clean_work": -2.0}}, "agreement": "In r²SCAN and PBEsol it lowers the work of this parting, which isn't the easiest. In RPBE the value is within 0.05 eV of zero. They span 0.42 eV, or 89% of the largest."}, "with_the_guest_on_the_face_of_the_other_material": {"form": "added, 1.2 Å beyond the outermost plane of the face of SiC", "r²SCAN": {"guest_to_neighbours_A": {"C": [1.1]}, "largest_move_of_the_host_A": 0.16, "guest_Bader_charge_e": 0.04, "change_in_work_function_eV": -0.25, "segregation_energy_eV": -2.51}, "change_in_work_of_separation_eV_per_guest": {"r²SCAN": -2.02, "PBEsol": -2.35, "RPBE": -1.91}, "at_this_coverage": {"r²SCAN": {"J_m2": -0.45, "percent_of_the_clean_work": -14.6}}, "agreement": "The methods agree on the sign. In r²SCAN, PBEsol and RPBE it lowers the work of separation of the interface. They span 0.44 eV, or 19% of the largest."}, "notes_on_the_results": {"doubts": ["In r²SCAN, PBEsol and RPBE, on the faces, the cell without the guest is magnetic, and the guest can change its moments."]}}, "structure": {"about": "The lowest form at the interface, relaxed in r²SCAN, in Å, from the guest outwards. The interface is normal to z.", "cell": [[8.849, 2.189, 0.0], [-6.32, 6.568, 0.0], [0.0, 0.0, 24.694]], "atoms": "H 0.00 0.00 0.00; C 0.00 0.00 1.10; Si 1.70 -0.48 1.63; Si -0.44 1.72 1.63; Si -1.27 -1.24 1.63; Cu -2.53 -0.10 -0.89; Cu 1.39 -2.14 -0.89; Cu 1.19 2.27 -0.89; Cu -1.17 -2.28 -0.89; Cu -1.37 2.17 -0.89; Cu 2.58 0.12 -0.89; C 0.82 2.92 1.01; C 2.11 -2.18 1.01; C -2.94 -0.75 1.01; C 2.95 0.74 1.01; C -2.12 2.18 1.01; C -0.83 -2.93 1.01; Cu -1.25 0.72 -2.89; Cu 0.03 -1.44 -2.89; Cu 1.26 0.74 -2.89; Si 2.51 2.44 1.60; Si 0.85 -3.40 1.60; Si -3.37 0.96 1.60; C 1.69 -0.48 3.53; C -0.43 1.71 3.53; C -1.27 -1.22 3.53; Cu -2.48 -1.47 -2.92; Cu -0.02 2.90 -2.92; Cu 2.54 -1.41 -2.92; Cu -3.78 2.16 -0.80; Cu 3.81 -2.10 -0.84; Si 1.26 1.22 4.15; Si 0.42 -1.71 4.15; Si -1.69 0.48 4.15; Cu -3.77 0.74 -2.91; Cu 1.28 -3.64 -2.91; Cu 2.54 2.92 -2.91; Cu -1.24 -3.68 -2.91; Cu -2.54 2.94 -2.91; Cu 3.83 0.76 -2.91; Si 4.63 0.24 1.61; Si 3.79 -2.68 1.61; C 2.52 2.44 3.51; C 0.85 -3.41 3.51; C -3.38 0.97 3.51; Cu -5.07 0.03 -0.80; Cu -1.25 -0.73 -4.98; Cu 0.00 1.46 -4.98; Cu 1.27 -0.72 -4.98; Cu 5.14 -0.03 -0.84; C 5.05 -1.46 0.96; C -5.06 1.46 0.97; Si 3.37 -0.98 4.15; Si -0.85 3.41 4.15; Si -2.53 -2.43 4.15; Cu -2.52 1.47 -4.98; Cu 0.01 -2.92 -4.98; Cu 2.54 1.47 -4.98; C 4.63 0.24 3.52; C 3.79 -2.67 3.52; Cu 5.07 -1.45 -2.92; Si -3.79 2.67 4.14; Si -4.64 -0.25 4.14; Cu -3.77 -0.73 -4.98; C 1.26 1.22 6.04; C 0.42 -1.71 6.04; C -1.69 0.48 6.04; Cu 2.53 -2.91 -4.98; Cu -2.51 -2.92 -4.98; Cu 1.27 3.65 -4.98; Cu -1.26 3.65 -4.98; Cu 3.81 -0.72 -4.98; Si 0.00 0.00 6.66; Cu -6.27 2.21 -0.80; Cu 6.27 -2.22 -0.84; C 3.37 -0.98 6.05; C -0.84 3.41 6.05; C -2.54 -2.43 6.05; Cu 0.01 0.00 -7.05; Si 6.74 -1.94 1.62; Cu -5.05 1.46 -4.97; Si 2.94 0.72 6.67; Si -2.10 2.19 6.67; Si -0.85 -2.92 6.67; Si 0.84 2.92 6.67; Si 2.10 -2.20 6.67; Si -2.96 -0.73 6.67; Cu -2.52 0.01 -7.04; Cu 1.26 -2.18 -7.04; Cu 1.27 2.19 -7.04; Cu -1.26 -2.19 -7.04; Cu -1.26 2.19 -7.04; Cu 2.53 0.00 -7.04; C -3.79 2.67 6.04; C -4.64 -0.25 6.04; C 6.73 -1.95 3.52; Si -6.74 1.95 4.14; Cu -3.79 2.20 -7.03; Cu 3.79 -2.18 -7.04; Si -5.06 1.46 6.67; Si 5.05 -1.46 6.68; C 0.00 0.00 8.57; Cu -5.04 0.00 -7.03; Cu 5.07 0.00 -7.04; C 2.94 0.72 8.57; C -2.10 2.19 8.57; C -0.85 -2.91 8.57; C 0.85 2.92 8.57; C 2.10 -2.21 8.57; C -2.97 -0.72 8.57; Cu 0.00 -1.45 -9.12; Cu -1.26 0.74 -9.12; Cu 1.27 0.72 -9.12; C -6.74 1.95 6.04; Si 1.68 -0.51 9.22; Si -0.41 1.71 9.22; Si -1.28 -1.21 9.22; Cu -2.52 -1.44 -9.11; Cu 2.52 -1.46 -9.10; Cu 0.01 2.91 -9.11; Cu -6.32 2.19 -7.03; Cu 6.32 -2.19 -7.04; Cu 1.25 -3.65 -9.09; Cu -3.79 0.74 -9.10; Si 2.54 2.42 9.24; Cu 2.54 2.91 -9.10; Si 0.83 -3.42 9.24; Si -3.37 0.99 9.24; Cu -1.26 -3.65 -9.10; Cu -2.53 2.93 -9.10; Cu 3.80 0.73 -9.10; C -5.06 1.46 8.57; C 5.05 -1.46 8.57; Si 4.62 0.24 9.23; Si 3.79 -2.69 9.23; Cu 5.06 -1.46 -9.09; Cu 0.00 0.00 11.26; Cu 1.25 -0.74 -11.21; Cu 0.01 1.45 -11.21; Cu -1.27 -0.71 -11.21; Cu 2.54 1.45 -11.17; Cu -0.02 -2.92 -11.17; Cu -2.53 1.48 -11.17; Si 6.74 -1.94 9.23; Cu 1.29 2.20 11.40; Cu 1.26 -2.23 11.40; Cu -2.56 0.02 11.40; Cu 2.50 -0.06 11.44; Cu -1.21 2.20 11.44; Cu -1.31 -2.14 11.44; Cu 3.78 -0.74 -11.14; Cu -1.25 3.65 -11.14; Cu -2.53 -2.91 -11.14; Cu 2.51 -2.93 -11.15; Cu 1.28 3.64 -11.15; Cu -3.79 -0.71 -11.15; Cu -3.77 2.16 11.43; Cu -5.06 1.46 -11.15; Cu 3.81 -2.24 11.53; Cu -5.10 -0.01 11.43; Cu 5.00 0.01 11.53; Cu -6.31 2.22 11.43; Cu 6.35 -2.15 11.53"}, "run_times": ["relaxations with the learned potential PET-MAD, which propose the guest's sites, 3 runs (108 to 163 atoms): 102 to 283 s each on 16 vCPUs (AMD EPYC, Intel Xeon).", "r²SCAN relaxation, 13 runs (108 to 164 atoms): 88 to 288 s each on 8 vCPUs (AMD EPYC).", "r²SCAN single point, with a search for lower electronic states, in the DFT code, 3 runs (108 to 164 atoms): 36 to 112 s each on one H200.", "r²SCAN single point, with a search for lower electronic states, in the DFT code, 10 runs (109 to 164 atoms): 390 to 850 s each on 16 vCPUs (AMD EPYC, Intel Xeon).", "PBEsol stresses of the perfect crystal, for its lattice, in the DFT code (1 atoms): 4 s on 16 vCPUs (AMD EPYC).", "PBEsol single point, with a search for lower electronic states, in the DFT code, 6 runs (108 to 164 atoms): 22 to 80 s each on one H200.", "RPBE stresses of the perfect crystal, for its lattice, in the DFT code (1 atoms): 5 s on 16 vCPUs (AMD EPYC).", "RPBE single point, with a search for lower electronic states, in the DFT code, 4 runs (109 to 164 atoms): 28 to 91 s each on one H200.", "RPBE single point, with a search for lower electronic states, in the DFT code, 2 runs (108 to 164 atoms): 30 to 94 s each on one H100.", "PBEsol single point, with a search for lower electronic states, in the DFT code (163 atoms): 465 s on 16 vCPUs (AMD EPYC).", "RPBE single point, with a search for lower electronic states, in the DFT code, 2 runs (163 atoms): 360 to 450 s each on 16 vCPUs (AMD EPYC).", "r²SCAN relaxation (163 atoms): 705 s on 16 vCPUs (AMD EPYC).", "r²SCAN relaxation, 4 runs (163 to 164 atoms): 23 to 29 s each on one H200.", "r²SCAN relaxation, 2 runs (163 to 164 atoms): 27 to 31 s each on one H100.", "r²SCAN single point, with a search for lower electronic states, in the DFT code (163 atoms): 1,031 s on 32 vCPUs (AMD EPYC).", "r²SCAN single point, with a search for lower electronic states, in the DFT code (163 atoms): 97 s on one H100.", "PBEsol single point, with a search for lower electronic states, in the DFT code (163 atoms): 84 s on one H100."]}